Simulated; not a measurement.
{"formula": "TiSnS2", "space_group": "R-3m", "property": "Bader charges", "method": {"name": "r²SCAN, with Bader's analysis of the density", "program": "our DFT code", "known_error": "In our tests on over 100 crystals, our DFT code's and VASP's mean charges of an element differed by 0.01 e in the median, and by about 0.3 e at most, in perchlorates, where our DFT code's match a calculation with all the electrons."}, "notes": ["A Bader charge is not an oxidation state: in a salt it's usually smaller, and in an alloy it also counts how the atoms share the space.", "Our own script averages the atoms' charges, and gives any maximum of the density on a bond between two like atoms of a non-metal or metalloid to those atoms.", "Electrons between the atoms, as in an electride, count as an atom's unless the density has a maximum there.", "The values leave out spin–orbit coupling."], "values": {"mean_charges_e": {"Ti": 1.76, "Sn": 0.41, "S": -1.09}, "mean_basin_volumes_Å3": {"Ti": 8.9, "Sn": 28.4, "S": 23.8}}, "structure": {"cell": {"a": 3.397, "c": 25.475}, "sites": [["Ti", "3a", 0, 0, 0], ["Sn", "3b", 0, 0, 0.5], ["S", "6c", 0, 0, 0.3897]], "relaxed_in": "r²SCAN", "starting_structure": "a calculated one from the Alexandria database"}, "ground_state": {"method": "r²SCAN", "program": "our DFT code", "energy_above_hull_meV_per_atom": 35, "magnetic_order": "none"}, "run_times": {"this_property": ["Our DFT code, r²SCAN single point with Bader charges (4 atoms, 2,646 k-points): 16 s on 4 vCPUs (AMD EPYC)."]}}